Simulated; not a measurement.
{"formula": "ScRuB4", "space_group": "Pbam", "property": "optical response and colour of a metal", "method": {"name": "r²SCAN", "program": "dft", "known_error": "In our tests on 21 metals, its reflectance near 633 nm missed the measured one by 4 percentage points in the median, but by 19 to 28 in copper, TiN and AuAl₂, and in an earlier test by 38 in VN."}, "notes": ["The spectrum is that of independent particles, without local fields or spin–orbit coupling. The free electrons' damping isn't calculated, but taken as 0.1 eV. The transitions between bands are smeared by 0.1 eV, and their lifetimes, which would smooth peaks and dips, are left out.", "A reflectance is a flat surface's at normal incidence, and the colour is that of its mirror reflection in daylight. They and ε are means over polarisations. The film is free-standing and has that mean ε, and the sunlight is AM1.5G. The sphere is far smaller than the wavelength, and a value for a range is a mean over photon energy. The dip is the lowest clear local minimum from 390 to 750 nm, and its place is only rough.", "The lowest plasmon is taken as the first energy at which ε₁ rises through zero with an ε₂ under 2, or under 5 if that zero is sharp. The strongest peak of energy loss can lie far higher. Over 8 eV ε₁ often grazes zero, so the plasmon can be many eV wide, and another zero could have counted. Its energy hasn't been tested against measurement."], "values": {"unscreened_plasma_energy_of_free_electrons_eV": 3.03, "least_unscreened_plasma_energy_over_polarisations_eV": 2.85, "polarisation_of_plasmon_and_onset": "none, as they are those of the mean ε", "lowest_plasmon_eV": 22.42, "interband_onset_eV": null, "reflectance_percent": {"450 nm": 44, "550 nm": 48, "633 nm": 44, "650 nm": 45}, "permittivity_at_633_nm": {"ε1": 8.8, "ε2": 15}, "dip_in_reflectance": {"wavelength_nm": 620, "reflectance_percent": 43}, "interband_ε2": {"0.5 eV": 39, "0.75 eV": 30, "1 eV": 24, "1.25 eV": 20, "1.5 eV": 16, "2 eV": 15, "3 eV": 16, "5 eV": 9.2}, "colour_CIELAB": {"L*": 74, "a*": -4, "b*": 1, "C*": 5}, "sunlight_absorbed_by_an_opaque_piece_percent": 51, "daylight_through_a_10_nm_film_percent": 25, "width_of_hyperbolic_range_eV": 0.0, "absorption_of_a_small_sphere_in_water_um2_per_um3": {"400 to 700 nm": 11, "700 to 1350 nm": 5.6}, "mean_interband_ε2_from_800_to_2500_nm": 25}, "structure": {"cell": {"a": 5.834, "b": 11.251, "c": 3.439}, "sites": [["Sc", "4g", 0.1297, 0.1497, 0], ["Ru", "4g", 0.1424, 0.4064, 0], ["B", "4h", 0.0214, 0.6946, 0.5], ["B", "4h", 0.1146, 0.5489, 0.5], ["B", "4h", 0.1333, 0.9711, 0.5], ["B", "4h", 0.2048, 0.8136, 0.5]], "relaxed_in": "r²SCAN", "starting_structure": "a calculated one from the Open Quantum Materials Database"}, "ground_state": {"method": "r²SCAN", "program": "dft", "energy_above_hull_meV_per_atom": 25, "magnetic_order": "none"}, "notes_on_the_results": {"notes": ["The free electrons' plasma energy is 3.03 eV (3.1 along a, 3.1 along b and 2.8 along c). The mean ε₁ first rises through zero at 0.60 eV, but with an ε₂ of 40 that is too damped to count as a plasmon. The lowest zero that is sharp, or has little loss, is the plasmon at 22.42 eV.", "Up to 8 eV, the mean ε₂ of the transitions between bands has a local peak of 19 at 2.4 eV. It is already over 1 at 0.3 eV, the lowest energy that is looked at, so no onset is given. A clear window, in which it stays under 1 just above the plasmon, is looked for only where the plasmon lies under 5 eV.", "At 633 nm, depending on the polarisation, it reflects 41% along a, 43% along b and 47% along c, a contrast of 5 points by the unrounded values.", "The absorption of a small sphere of it in water has no strong, clear peak between 0.5 and 5 eV, but rises to 50 μm² per μm³ by 5 eV. The sphere's plasmon needs ε₁ near −3.5 and a small ε₂.", "From 3.88 eV to 8 eV, the highest that is looked at, ε₁ is negative for one polarisation and positive for another, and that is the widest of several such stretches. But to count as hyperbolic it has to be larger in size than ε₂ in both, and no such range is 0.05 eV wide. Within that stretch it comes nearest at 7.99 eV, where ε is 2.4 + 6.9i along a, 2.3 + 6.6i along b and −2.2 + 6.7i along c."]}, "run_times": {"this_property": ["r²SCAN single point with independent-particle optics (24 atoms, 270 k-points, 135-point k-mesh for the optics, 198 bands, k·p interpolation between the k-points): 75 s on 16 vCPUs (Intel Xeon)."]}}